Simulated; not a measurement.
{"formula": "SrSn2F11", "space_group": "Cmmm", "property": "refractive index and optical absorption", "method": {"name": "r²SCAN by independent particles, moved to HSE06's gap, without excitons, local fields, phonons or spin–orbit coupling", "program": "dft", "known_error": "We have no test on magnets, and in our tests on 54 other crystals with direct gaps over 1.2 eV, it missed the refractive index measured below the gap by 3% on average."}, "notes": ["In a magnet one shift for all transitions is crude, and those within an ion's own shell, which colour many such crystals, are missing.", "The onsets share the error of HSE06's gap. We have no test on such magnets, and in our tests on 44 magnetic insulators of 3d metals HSE06 missed the measured gap by 0.7 eV on average.", "Coordinates of k are in the reciprocal axes of the conventional cell.", "The remaining notes are on the crystal's structure and ground state.", "Where the moments lie on non-metals, the gap in r²SCAN can be far narrower than a hybrid functional's.", "r²SCAN can choose the wrong magnetic order, or give one to a crystal that really has none."], "caution": "The crystal's structure or ground state is in some doubt; see the notes after the results.", "structure": {"cell": {"a": 7.819, "b": 11.157, "c": 5.564}, "sites": [["Sr", "2a", 0, 0, 0], ["Sn", "4f", 0.25, 0.25, 0.5], ["F", "2c", 0.5, 0, 0.5], ["F", "4j", 0, 0.3065, 0.5], ["F", "16r", 0.1865, 0.1342, 0.2555]], "relaxed_in": "r²SCAN", "starting_structure": "a calculated one from the Alexandria database"}, "values": {"refractive_index_at_long_wavelengths": 1.39, "electronic_permittivity": 1.92, "refractive_index_at_589_nm": 1.39, "refractive_index_at_589_nm_by_polarisation": {"along a": 1.37, "along b": 1.43, "along c": 1.38}, "birefringence_at_long_wavelengths": 0.055, "birefringence_at_589_nm": 0.062, "abbe_number": 65, "onset_of_direct_absorption_at_1_per_μm_eV": 5.0, "onset_above_band_gap_eV": 0.52, "onset_of_direct_absorption_at_10_per_μm_eV": 6.5, "direct_absorption_at_589_nm_per_μm": 0, "efficiency_of_an_ideal_solar_cell_0.5_μm_thick_by_direct_absorption_percent": 0.0}, "ground_state": {"method": "r²SCAN", "program": "dft", "energy_above_hull_meV_per_atom": 41, "magnetic_order": "ferromagnetic", "kind_of_order_is_decided_in_this_method": false}, "notes_on_the_results": {"notes": ["Every transition is moved up by 2.00 eV, which makes the least direct gap 4.48 eV, as in HSE06. That is also its band gap.", "The transition across r²SCAN's least direct gap, at the zone-boundary point k = (0, 1, 0), is forbidden or nearly so: its Kane energy 2|p|²/m is under 0.01 eV. No transition at that point up to 3.0 eV higher has a mean Kane energy of 1 eV.", "Direct absorption that is under 1 per μm, but can still matter in a thick piece, begins at the least direct gap of 4.48 eV.", "Some polarisation reaches 1 per μm at 4.80 eV, and at 5.11 eV all of them do, a spread of 0.31 eV. By axis, it is first reached at 5.09 eV along a, 4.80 eV along b and 4.96 eV along c. In between, the strongest absorption falls back to 0.24 per μm, at 4.94 eV.", "Up to 11 eV, the mean ε₂, smoothed by 0.1 eV, has peaks of 0.30 at 6.0 eV, 0.42 at 6.6 eV, 0.78 at 9.1 eV and 0.82 at 10.5 eV.", "The remaining notes are on the crystal's structure and ground state.", "The crystal's relaxation moved far from the starting structure.", "The crystal's relaxation began in space group Ibam with 28 atoms in the primitive cell, and ended within 0.03 Å of the higher symmetry of space group Cmmm.", "The magnetic order is undecided, since the lowest states are too close to rank with confidence."]}, "run_times": {"this_property": ["HSE06 single point with band energies (14 atoms, 36 k-points, bands at 5 k-points, spin-polarised): 23 s on 16 vCPUs (AMD EPYC).", "r²SCAN single point with independent-particle optics (14 atoms, 180 k-points, 45-point k-mesh for the optics, 112 bands, k·p interpolation between the k-points, spin-polarised): 39 s on 16 vCPUs (AMD EPYC).", "r²SCAN single point with independent-particle optics (14 atoms, 180 k-points, 1 k-point for the optics, 27 empty bands, spin-polarised): 23 s on 16 vCPUs (AMD EPYC).", "Together these used 23 vCPU-minutes."]}}